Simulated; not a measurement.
{"formula": "Y4TaN5", "space_group": "I4", "property": "optical response and colour of a metal", "method": {"name": "r²SCAN", "program": "dft", "known_error": "In our tests on 21 metals, its reflectance near 633 nm missed the measured one by 4 percentage points in the median, but by 19 to 28 in copper, TiN and AuAl₂, and in an earlier test by 38 in VN."}, "notes": ["The spectrum is that of independent particles, without local fields or spin–orbit coupling. The free electrons' damping isn't calculated, but taken as 0.1 eV. The transitions between bands are smeared by 0.1 eV, and their lifetimes, which would smooth peaks and dips, are left out.", "A reflectance is a flat surface's at normal incidence, and the colour is that of its mirror reflection in daylight. They and ε are means over polarisations. The film is free-standing and has that mean ε, and the sunlight is AM1.5G. The sphere is far smaller than the wavelength, and a value for a range is a mean over photon energy. The dip is the lowest clear local minimum from 390 to 750 nm, and its place is only rough.", "The lowest plasmon is taken as the first energy at which ε₁ rises through zero with an ε₂ under 2, or under 5 if that zero is sharp. The strongest peak of energy loss can lie far higher."], "structure": {"cell": {"a": 7.504, "c": 4.861}, "sites": [["Y", "8c", 0.1013, 0.3013, 0], ["Ta", "2a", 0, 0, 0.4609], ["N", "2a", 0, 0, 0.0496], ["N", "8c", 0.0927, 0.2769, 0.4968]], "relaxed_in": "r²SCAN", "starting_structure": "a calculated one from the Alexandria database"}, "values": {"unscreened_plasma_energy_of_free_electrons_eV": 4.66, "least_unscreened_plasma_energy_over_polarisations_eV": 4.46, "polarisation_of_plasmon_and_onset": "along c", "lowest_plasmon_eV": 2.01, "interband_onset_eV": null, "width_of_clear_window_above_plasmon_eV": 0.0, "reflectance_percent": {"450 nm": 13, "550 nm": 7, "633 nm": 38, "650 nm": 47}, "permittivity_at_633_nm": {"ε1": -1.1, "ε2": 1.5}, "dip_in_reflectance": {"wavelength_nm": 530, "reflectance_percent": 5}, "interband_ε2": {"0.5 eV": 43, "0.75 eV": 13, "1 eV": 5.1, "1.25 eV": 3.1, "1.5 eV": 2.3, "2 eV": 1.2, "3 eV": 1.6, "5 eV": 5.4}, "plasmonic_quality_−ε1/ε2_at_633_nm": 0.71, "colour_CIELAB": {"L*": 43, "a*": 41, "b*": 2, "C*": 41}, "sunlight_absorbed_by_an_opaque_piece_percent": 46, "daylight_through_a_10_nm_film_percent": 87, "width_of_hyperbolic_range_eV": 0.0, "absorption_of_a_small_sphere_in_water_um2_per_um3": {"400 to 700 nm": 19, "700 to 1350 nm": 23}, "mean_interband_ε2_from_800_to_2500_nm": 10}, "ground_state": {"method": "r²SCAN", "program": "dft", "energy_above_hull_meV_per_atom": 63, "magnetic_order": "none"}, "notes_on_the_results": {"notes": ["The free electrons' plasma energy is 4.66 eV (4.5 across c and 5.0 along c). The plasmon is given for light polarised along c, where the crystal conducts best. With the transitions between bands, the lowest plasmon lies at 2.01 eV, where that polarisation's ε₁ rises through zero and ε₂, with the free electrons' part, is 1.3. By axis, the lowest plasmons are: 2.14 eV across c and 2.01 eV along c.", "For light polarised along c, the ε₂ of the transitions between bands is already over 1 at 0.3 eV, the lowest energy that is looked at, so no onset is given. But it falls under 1 higher up. Counting only energies below 5 eV, it stays there longest from 2.03 eV, and that stretch ends at 2.92 eV. It is over 1 at the plasmon, so no clear window, in which it would stay under 1, opens there.", "At 633 nm, by axis, ε is −1.5 + 1.6i across c and −0.34 + 1.3i along c. Depending on the polarisation, it reflects 45% across c and 24% along c, a contrast of 21 points.", "Between 0.5 and 5 eV, a small sphere of it in water absorbs with its most prominent peak at 1.77 eV, where its cross-section for each volume is 86 μm² per μm³ and ε is −3.7 + 2.1i for the polarisation that absorbs most. The sphere's plasmon needs ε₁ near −3.5 and a small ε₂.", "From 2.01 eV to 2.13 eV, ε₁ is negative for one polarisation and positive for another. But to count as hyperbolic it has to be larger in size than ε₂ in both, and no such range is 0.05 eV wide. Within that stretch it comes nearest at 2.07 eV, where ε is −0.50 + 1.5i across c and 0.43 + 1.2i along c."]}, "run_times": {"this_property": ["r²SCAN single point with independent-particle optics (10 atoms, 500 k-points, 68 empty bands): 20 min on 4 vCPUs (AMD EPYC)."]}}